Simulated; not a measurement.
{"formula": "In5Al", "space_group": "I4/mcm", "property": "electric field gradients and quadrupole couplings", "method": {"name": "r²SCAN", "program": "dft", "known_error": "In our tests on 74 crystals, 83 quadrupole couplings of various elements lay typically 10% from the measured ones, and within 25% four times in five, though small ones can be far off."}, "notes": ["The gradients are for atoms at rest. Vzz is the tensor's principal value of largest size. A coupling is the size of eQVzz/h, for the isotope's tabulated quadrupole moment Q (Stone, IAEA, INDC(NDS)-0833, 2021). A site's number counts its element's sites in the structure's order.", "Spin–orbit coupling is left out, which can move the gradients at and beside In. In our tests it moved some heavy elements' by next to nothing, and Bi's in Bi₂Se₃ by over half."], "caution": "Some of these results are doubtful; see the notes after them.", "structure": {"cell": {"a": 7.024, "c": 12.415}, "sites": [["In", "4c", 0, 0, 0], ["In", "16l", 0.1528, 0.6528, 0.1377], ["Al", "4a", 0, 0, 0.25]], "relaxed_in": "r²SCAN", "starting_structure": "a calculated one from the Alexandria database"}, "values": {"sites": {"In1": {"Vzz_1e21_V_per_m2": -2.38, "asymmetry": 0.0, "isotope": "115In", "quadrupole_coupling_size_MHz": 44.5, "highest_NQR_line_MHz": 7.42}, "In2": {"Vzz_1e21_V_per_m2": 2.88, "asymmetry": 0.5, "isotope": "115In", "quadrupole_coupling_size_MHz": 53.7, "highest_NQR_line_MHz": 8.76}, "Al": {"Vzz_1e21_V_per_m2": 1.05, "asymmetry": 0.0, "Vzz_axis": "along c (towards a neighbouring In)", "isotope": "27Al", "quadrupole_coupling_size_MHz": 3.73, "highest_NQR_line_MHz": 1.12}}}, "ground_state": {"method": "r²SCAN", "program": "dft", "energy_above_hull_meV_per_atom": 61, "magnetic_order": "none"}, "notes_on_the_results": {"notes": ["By Löwdin's projections, Al's p orbital along the axis of Vzz holds 0.62 electrons, and the two across it 0.70 each on average. These counts move charge from anions to cations, so they compare only between sites with like neighbours, and to about 0.03 electron. In our tests an imbalance of under 0.2 electron followed the gradient poorly.", "At In1 and In2, a coarser mesh of k-points may change the gradient by up to a quarter, or by 0.04 × 10²¹ V/m² where it is small."]}, "run_times": {"this_property": ["r²SCAN single point with electric field gradients (12 atoms, 600 k-points): 7 s on 16 vCPUs (Intel Xeon).", "r²SCAN single point with electric field gradients (12 atoms, 288 k-points): 16 s on 4 vCPUs (Intel Xeon).", "r²SCAN single point (12 atoms, 288 k-points): 35 s on 4 vCPUs (Intel Xeon).", "Together these used 5.3 vCPU-minutes."]}}